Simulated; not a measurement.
{"formula": "Ba3(PSe4)(PO4)", "space_group": "P-1", "property": "lattice thermal conductivity", "of": {"temperature_K": 600}, "method": {"name": "the phonons' Boltzmann equation with three-phonon, four-phonon and isotope scattering, and wave-like tunnelling between branches, on forces from r²SCAN", "program": "The DFT code, phono3py 4.13 and FourPhonon 1.3, with our own scripts for the force constants", "known_error": "In our tests near 300 K, some in PBEsol, crystals that were too anharmonic for this method or had imaginary modes came out at 0.3 to 4 times the measured value."}, "notes": ["The crystal is taken as perfectly ordered, and any mixing of its elements on one kind of site, as in a solid solution, would usually lower the conductivity, and greatly if their masses differ widely.", "An element's sites are numbered in the order in which the structure lists them.", "Wavevectors q are in the reciprocal axes of the conventional cell.", "The remaining notes are on the crystal's structure and ground state.", "The gap in r²SCAN is typically 20 to 30% too narrow, by our tests."], "caution": "Some of these results are doubtful; see the notes after them.", "structure": {"cell": {"a": 6.838, "b": 7.162, "c": 12.753, "alpha": 82.3, "beta": 78.69, "gamma": 80.84}, "sites": [["Ba", "2i", 0.0407, 0.1851, 0.3512], ["Ba", "2i", 0.291, 0.7293, 0.113], ["Ba", "2i", 0.3534, 0.3171, 0.623], ["P", "2i", 0.1395, 0.6953, 0.3858], ["P", "2i", 0.394, 0.803, 0.8076], ["O", "2i", 0.0474, 0.1729, 0.5625], ["O", "2i", 0.0697, 0.5597, 0.3208], ["O", "2i", 0.254, 0.5946, 0.4744], ["O", "2i", 0.2801, 0.8203, 0.3054], ["Se", "2i", 0.2002, 0.0564, 0.8661], ["Se", "2i", 0.2458, 0.5465, 0.8578], ["Se", "2i", 0.3416, 0.2342, 0.1121], ["Se", "2i", 0.466, 0.8367, 0.6305]], "relaxed_in": "r²SCAN", "starting_structure": "a calculated one from the Materials Project"}, "values": {"conductivity_W_per_m_K": null}, "ground_state": {"method": "r²SCAN", "program": "dft", "energy_above_hull_meV_per_atom": 0, "magnetic_order": "none"}, "notes_on_the_results": {"notes": ["The conductivity isn't settled, since at 600 K the calculated widths of its phonons are on average 13.1% of their frequencies, and we trust this perturbation theory only up to 8%. Without four-phonon scattering, whose calculated rates are unsure once they are so high, the mean width would be 8.2%. The fitted force constants give no imaginary phonon.", "The solution itself came to 0.35 W/(m K), as a mean over directions. That and the figures below may be far off, and count as no values. In our tests, crystals that were too anharmonic mostly came out at 0.4 to 0.9 times their measured conductivities, but CuI at 4 times. The force constants were fitted to the forces in 142 randomly displaced supercells, with Born charges found by perturbation theory with r²SCAN.", "By direction, the solution came to 0.34 W/(m K) along a, 0.39 along b and 0.32 along c, and its principal values are 0.31, 0.34 and 0.40. The lowest lies 21° from c.", "The heat capacity is 1.68 MJ/(m³ K). In displacements as large as classical thermal motion's, the cubic forces are 21% of the harmonic ones. The strongest bonds set that figure, which says little of a loosely held atom. Over all the modes, most of which carry little heat, the phonons' widths are on average 13.1% of their frequencies, and would be 8.2% without four-phonon scattering. Four-phonon collisions make 27% of the scattering of those that carry the heat.", "Half of the heat is carried by phonons below 34 cm⁻¹, and nine tenths below 170, in a spectrum that reaches 1078 and whose widest gap runs from 584 to 922. Half is carried by free paths of over 1.1 nm, in modes that hold 1.4% of the heat capacity. Half is carried by phonons that are faster than 1.2 km/s, and half by those that live longer than 0.97 ps. These medians follow whichever modes still carry the heat, so more scattering can raise them.", "By frequency, in steps of 50 cm⁻¹ from zero, the shares of the heat are 66, 18, 5, 3, 1, 0, 0, 0 and 3%, with 4% above 450. By branch, counted from the lowest at each wavevector, the first 6 carry 12, 22, 15, 4, 4 and 3%, and the other 72 together 38%.", "These are the 8 modes with the largest shares of the heat on this mesh of 245 wavevectors, each with its number of equivalent wavevectors, its frequency, speed and lifetime, and their joint share: branch 3 at q = (0, 1/7, 0), ×2, 26 cm⁻¹, 3.6 km/s, 3.8 ps, 5.5%; branch 2 at q = (0, 0, 1/5), ×2, 10 cm⁻¹, 1.9 km/s, 13 ps, 3.7%; branch 2 at q = (1/7, 0, 0), ×2, 14 cm⁻¹, 2.0 km/s, 5.8 ps, 2.7%; branch 2 at q = (0, 1/7, 0), ×2, 11 cm⁻¹, 1.7 km/s, 7.5 ps, 2.5%; branch 3 at q = (0, 0, 1/5), ×2, 18 cm⁻¹, 3.1 km/s, 2.8 ps, 2.2%; branch 2 at q = (1/7, 0, 1/5), ×2, 14 cm⁻¹, 1.9 km/s, 5.0 ps, 1.8%; branch 3 at q = (0, 1/7, 1/5), ×2, 25 cm⁻¹, 2.8 km/s, 2.1 ps, 1.6%; branch 2 at q = (0, 1/7, 1/5), ×2, 16 cm⁻¹, 2.0 km/s, 3.5 ps, 1.4%. The modes nearest Γ also stand for the longer waves that the mesh misses, so their shares, and those of the lowest frequencies, depend on the mesh. The four-phonon rates are sampled at random, so the lifetime and share of a mode that is scattered mostly that way can be far off.", "It would be 15% higher without four-phonon scattering, the same with one isotope of each element, and the same by relaxation times, which treat every collision as resisting the flow. Tunnelling between modes gives 72% of it, or 0.25 W/(m K), which is left out of the shares of the heat above. Our own correction for the longest sound waves, which phono3py's mesh samples poorly, gives 4% of the conductivity. In grains of 100 nm, whose walls scatter every phonon, it is 0.35 W/(m K), or 100% as much. That includes 0.25 W/(m K) of tunnelling, which was calculated again with the walls' scattering added to the modes' widths. Of the heat in those grains, tunnelling aside, half is carried below 36 cm⁻¹ and nine tenths below 175, and the lowest three branches carry 48%. With tunnelling, the conductivity within such a grain is 0.34 W/(m K) along a, 0.38 along b and 0.31 along c. Tunnelling isn't calculated again for the mean values without four-phonon scattering and with one isotope of each element, but is held at 0.25 W/(m K).", "By the fitted force constants, the lowest optical mode at Γ is 29 cm⁻¹, with 53% of its kinetic energy on Se (28% on Se1 and 12% on Se2) and 46% on Ba (43% on Ba2); and the lowest mode of the waves that double the cell, at q = (0, 0, 1/2), is 14 cm⁻¹, moving the atoms mostly along b, with 48% of its kinetic energy on Ba (19% on Ba1 and 18% on Ba3) and 37% on Se (11% on Se3). Under 40 cm⁻¹ the fit can be off by tens of cm⁻¹, and can hide a weak instability. A mode can be low because its atoms are heavy, so these shares needn't show which atom is held most loosely.", "At 600 K its phonons are strongly damped. Heat then also shifts their frequencies, which is left out, and can change the value by a third or more.", "A separate calculation of its harmonic spectrum, by frozen waves, found no imaginary mode at its own wavevectors."]}, "run_times": {"this_property": ["Drawing of randomly displaced supercells: 4 s on 4 vCPUs (AMD EPYC).", "r²SCAN single point, 146 runs: from 12 s (78 atoms, 3 k-points) to 83 s (130 atoms, 2×2×2 k-mesh) on 16 vCPUs (AMD EPYC), summing to 86 min.", "r²SCAN DFPT permittivity and Born charges with their ground state (26 atoms, 32 k-points, further k-points of its own for the field's response): 2.6 min on 16 vCPUs (Intel Xeon 6975P-C).", "phono3py and FourPhonon, phonon Boltzmann transport with three-phonon scattering and randomly sampled four-phonon processes, after a fit of force constants to given forces (26 atoms, 245 three-phonon q-points): 26 min on 16 vCPUs (AMD EPYC).", "Together these used 30 vCPU-hours."]}}